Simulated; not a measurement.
{"formula": "BaLa4Cu5O12", "space_group": "P4/m", "property": "electronic permittivity and Born charges", "method": {"name": "HSE06 perturbation theory, with the ions held, on the structure from r²SCAN, in its magnetic order", "program": "dft", "known_error": "In our tests of HSE06 on 15 magnetic insulators, beside four in which it gave no value or didn't finish, the electronic permittivity was typically 6% from the measured one, and no crystal's mean error was much over 10%, except in two compounds of Eu, whose values were 20 and 51% too high."}, "notes": ["The indices and the reflectance, at normal incidence, hold well below the gap and above the vibrations, and the polarisability is by Clausius and Mossotti's relation. A single permittivity is a mean over directions, and the single index and the reflectance follow from the mean electronic permittivity. The principal indices are listed lowest first, and the birefringence is their spread.", "Tensors have x along a and y in the plane of a and b, and a Born tensor is that of the atom at its site's listed position, with a row for each direction of the field. An element's sites are numbered in the structure's order.", "The structure's stability wasn't tested in HSE06.", "The remaining notes are on the crystal's structure and ground state.", "r²SCAN binds monovalent Cu in oxides too weakly against divalent Cu and the metal, by about 0.1 eV for each Cu atom in our test against measurement. So it makes Cu₂O unstable against CuO and Cu, though the real one is stable.", "r²SCAN can choose the wrong magnetic order, or give one to a crystal that really has none."], "caution": "Some of these results are doubtful; see the notes after them.", "values": {"electronic_permittivity": 5.13, "refractive_index": 2.27, "principal_refractive_indices": [2.237, 2.237, 2.322], "birefringence": 0.084, "reflectance_below_the_gap": 0.15, "electronic_polarisability_Å3_per_formula_unit": 39.9, "electronic_permittivity_tensor": [[5.0, 0, 0], [0, 5.0, 0], [0, 0, 5.39]], "born_charges_e": [{"site": "Ba", "mean": 2.93, "tensor": [[3.02, -0.2, 0], [0.2, 3.02, 0], [0, 0, 2.75]]}, {"site": "La", "mean": 4.17, "tensor": [[3.91, 0.25, 0], [-0.04, 3.97, 0], [0, 0, 4.63]]}, {"site": "Cu1", "mean": 1.58, "tensor": [[2.41, 0.1, 0], [-0.1, 2.41, 0], [0, 0, -0.08]]}, {"site": "Cu2", "mean": 1.85, "tensor": [[1.97, -0.41, 0], [-0.32, 1.28, 0], [0, 0, 2.29]]}, {"site": "O1", "mean": -2.34, "tensor": [[-2.27, -0.14, 0], [-0.1, -1.95, 0], [0, 0, -2.8]]}, {"site": "O2", "mean": -2.51, "tensor": [[-2.61, 0.15, 0], [0.03, -2.15, 0], [0, 0, -2.76]]}, {"site": "O3", "mean": -2.3, "tensor": [[-2.74, 0, 0], [0.24, -2.13, 0], [0, 0, -2.03]]}]}, "structure": {"cell": {"a": 8.661, "c": 3.846}, "sites": [["Ba", "1a", 0, 0, 0], ["La", "4j", 0.2022, 0.3733, 0], ["Cu", "1d", 0.5, 0.5, 0.5], ["Cu", "4k", 0.0945, 0.6688, 0.5], ["O", "4j", 0.0901, 0.6533, 0], ["O", "4k", 0.1046, 0.2334, 0.5], ["O", "4k", 0.2881, 0.5558, 0.5]], "relaxed_in": "r²SCAN", "starting_structure": "a calculated one from the Materials Project"}, "ground_state": {"method": "r²SCAN", "program": "dft", "energy_above_hull_meV_per_atom": 6, "magnetic_order": "antiferromagnetic"}, "notes_on_the_results": {"notes": ["Where the gap without exact exchange is narrow or closed, as it is here, HSE06's electronic permittivity can be far off.", "The remaining notes are on the crystal's structure and ground state.", "Without a U, the gap in r²SCAN of a compound with moments on an open d shell can be several times too narrow."]}, "run_times": {"this_property": ["HSE06 single point (44 atoms, 3×3×3 k-mesh, spin-polarised): 3.0 min on 16 vCPUs (Intel Xeon).", "HSE06 DFPT permittivity and Born charges with their ground state (44 atoms, 3×3×3 k-mesh, further k-points of its own for the field's response, spin-polarised): 30 min on 32 vCPUs (Intel Xeon).", "Together these used 17 vCPU-hours."]}}